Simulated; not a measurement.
{"formula": "InI", "space_group": "Cmcm", "property": "relaxed structure and ground state", "method": {"name": "BEEF-vdW", "program": "VASP 6.6.1", "in_general": "The crystal is relaxed with density functional theory in VASP, a plane-wave PAW code, using BEEF-vdW, a nonlocal van der Waals functional that was trained on molecules, solids and surfaces, with spin. DFT starts from a learned potential's guess (PET-MAD or PET-OMat) where that lies near the starting structure, and from the starting structure too where the guess goes far. A few collinear magnetic orders are tried wherever a moment survives, and the relaxation keeps the starting symmetry unless such an order lowers it. All this is at 0 K, for perfectly ordered crystals, without zero-point energy, spin–orbit coupling or a Hubbard U. VASP gives the energies, forces and stresses, and our own optimiser moves the atoms and the cell, with the stress corrected for the finite cutoff.", "caveats": ["Spin–orbit coupling, which is left out, may narrow this gap. In our tests on 207 iodides, pooled over methods from PBE and r²SCAN to hybrids and G₀W₀, it took 0.2 eV off the gap in the median, and up to 0.5."]}, "structure": {"cell": {"a": 4.915, "b": 13.473, "c": 5.11}, "sites": [["In", "4c", 0, 0.1122, 0.25], ["I", "4c", 0, 0.3578, 0.25]], "relaxed_in": "BEEF-vdW", "starting_structure": "a measured one from the Crystallography Open Database", "before_relaxation": {"space_group": "Cmcm", "cell": {"a": 4.763, "b": 12.781, "c": 4.909}, "sites": [["In", "4c", 0, 0.1014, 0.25], ["I", "4c", 0, 0.3557, 0.25]]}}, "values": {"volume_Å3_per_atom": 42.3, "density_g_per_cm3": 4.75, "formation_energy_eV_per_atom": -0.559, "band_gap_eV": 1.71, "least_direct_gap_eV": 1.71, "magnetic_order": "none"}, "measured": ["Measured at an unlisted temperature: a = 4.763 Å, b = 12.781 Å and c = 4.909 Å (Meyer and Staffel, Zeitschrift für anorganische und allgemeine Chemie 574, 114, 1989; COD 1541230). The relaxed volume is 13.2% larger. In the measured cell, the relaxed fractional coordinates put every atom within 0.14 Å of its measured place."], "notes_on_the_results": {"notes": ["Relaxed InI: space group Cmcm, 4 atoms in the primitive cell, 42.30 Å³ per atom, 4.75 g/cm³", "Neighbours: In has 5 I (1 at 3.31 and 4 at 3.57 Å) [2 more I at 4.22 Å]. I has 5 In (1 at 3.31 and 4 at 3.57 Å). The shortest In–In distance is 3.96 Å.", "The strongest bonds, judged by their lengths, form layers, and the shortest contact between those is In–In at 3.96 Å.", "Formation energy: −0.559 eV per atom, from tetragonal In (space group I4/mmm) and solid I₂ (space group Cmce).", "Magnetism: no moments survive from a start with parallel spins.", "Band gap (BEEF-vdW): 1.71 eV, direct, at a point near k = (0, 1, 0.39). Spin–orbit coupling, which is left out, may narrow this gap. In our tests on 207 iodides, pooled over methods from PBE and r²SCAN to hybrids and G₀W₀, it took 0.2 eV off the gap in the median, and up to 0.5. Here k is in the reciprocal axes of the conventional cell."]}, "run_times": {"this_calculation": ["VASP, BEEF-vdW single point (4 atoms, 36 k-points, spin-polarised, light settings): 33 s on 16 vCPUs (AMD EPYC).", "The learned potential PET-OMat, finite-difference Hessian to precondition DFT's relaxation, 3 runs (4 atoms): 8 to 9 s each on 4 vCPUs, summing to 26 s.", "VASP, BEEF-vdW relaxation, 3 runs (4 atoms): from 70 s (36 k-points, 3 steps) to 2.0 min (120 k-points, 4 steps) on 16 vCPUs, summing to 5.0 min.", "VASP, BEEF-vdW single point with band energies (4 atoms, 75 k-points, bands at 118 k-points): 91 s on 16 vCPUs (Intel Xeon).", "Together these used 1.9 vCPU-hours."]}}